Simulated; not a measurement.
{"formula": "La2AuScTe5", "space_group": "Cmc2_1", "property": "point defect", "of": {"defect": "Te vacancy", "site": ["Te", "4a", 0, 0.042, 0.6249]}, "method": {"name": "r²SCAN+rVV10 supercell at one k-point, searched from several starting structures in PBEsol, corrected for its size, and set against HSE06's band edges", "program": "VASP 6.6.1, with our DFT code for the band edges and the permittivity, and pydefect 0.10.1 for the correction", "known_error": "Seven anion vacancies' levels were 0.6 eV from measured ones on average; formation energies were 0.5 eV off for Schottky and Frenkel pairs, nearly all in halides, and a like calculation of neutral oxygen vacancies was 0.8 eV off."}, "notes": ["The remaining notes are on the crystal's structure and ground state.", "The ground state's band edges weren't searched for again with spin–orbit coupling, so its gap with that may be too wide. The ground state's two gaps alone don't show whether spin–orbit coupling has inverted the bands.", "Without spin–orbit coupling, a narrow gap in r²SCAN+rVV10 of a compound of Sb, Te, Hg or Tl can be too wide as well as too narrow."], "caution": "Some of these results are doubtful; see the notes after them.", "structure": {"cell": {"a": 4.347, "b": 18.966, "c": 12.997}, "sites": [["La", "4a", 0, 0.115, 0], ["La", "4a", 0, 0.1242, 0.3813], ["Au", "4a", 0, 0.4252, 0.2371], ["Sc", "4a", 0, 0.1871, 0.6803], ["Te", "4a", 0, 0.042, 0.6249], ["Te", "4a", 0, 0.2898, 0.0283], ["Te", "4a", 0, 0.3007, 0.343], ["Te", "4a", 0, 0.3484, 0.6885], ["Te", "4a", 0, 0.499, 0.9164]], "relaxed_in": "r²SCAN+rVV10", "starting_structure": "a calculated one from the Alexandria database"}, "values": {"host_band_gap_eV": 0.45, "stable_charges": [0], "transition_levels": [], "formation_energy_with_fermi_level_at_valence_band_top_eV": {"+2": 1.74, "+1": 1.38, "0": 0.97, "-1": 1.76}, "formation_energy_with_fermi_level_in_mid_gap_eV": 0.97, "growth_for_these_energies": {"favours_the_defect": "most", "chemical_potentials_from_elements_at_0_K_eV": {"Te": -0.33}, "in_equilibrium_with": ["the phases into which the crystal would decompose, in its place", "solid LaTe₂ from the Materials Project", "solid Sc₂Te₃ from the Materials Project", "solid La₃ScTe₆ (structure by analogy)"]}}, "ground_state": {"method": "r²SCAN+rVV10", "program": "our DFT code", "energy_above_hull_meV_per_atom": 37, "magnetic_order": "none"}, "notes_on_the_results": {"notes": ["Charges from +2 to −2 were calculated, in a supercell of 54 atoms whose images lie 11.5 Å apart. There, at one mean-value k-point, away from Γ, VASP relaxed 13 defect structures with PBEsol, and then, with r²SCAN+rVV10, the best at each charge that the defect held. A relaxation stops, often at its first step in the second functional, once it is predicted to gain under 4 meV more in the first or 8 meV in the second, and that gain is counted. One that runs out of steps may have up to 50 meV left. The size correction (after Kumagai and Oba) uses a static permittivity taken as 21 to 22 by axis. In our DFT code's perturbation theory with r²SCAN a polar vibration is too near zero in frequency to fix the permittivity, and that vibration is taken as real and very soft. That functional gives this crystal a direct gap of only 0.16 eV, so the permittivity is a rough one, from a coarse k-mesh that avoids the points of high symmetry. Of three sites it is on the one that is lowest at a charge of +2, by 0.64 and 0.99 eV in PBEsol. Its other charges were started only there, and on another site its levels may differ. Of the five sites that Te has, only three were calculated.", "Aligned by the mean electrostatic potential, HSE06's valence-band top lies 0.16 eV below r²SCAN+rVV10's, and its conduction-band bottom 0.14 eV above r²SCAN+rVV10's, whose gap is 0.15 eV with the supercell's settings. These values leave out spin–orbit coupling, which hardly changes the ground state's gap. Unless it is said below, a deep level stays put while those edges move, so its depth changes by that edge's shift.", "The defect is neutral at every Fermi level, with no level in the gap. No positive state was found to be stable in the gap (though the crossing (+1/0) lies only 0.41 eV inside the valence band). No negative state was found to be stable in the gap (though the crossing (0/−1) lies only 0.35 eV inside the conduction band).", "At a charge of 0, one Au atom nearby moves 1.5 Å, and then has 1 Au at 2.58 Å, 1 Te at 2.69 Å, 1 Sc at 2.96 Å and 1 La at 3.29 Å, while one other Au atom moves 0.9 Å towards the site.", "At a charge of +2 it or the atoms near it can rearrange, but the best such structure that was found misses being stable by 0.77 eV where it comes nearest: its 2 nearest Au (at first 2.69 Å away) move about 0.7 Å outwards, and its nearest Sc (at first 2.85 Å away) moves about 0.45 Å outwards.", "These energies put the crystal 37 meV per atom above its competing phases of other formulas, so it is taken as level with them, which narrows the chemical potentials' range or fixes them.", "Much of the conduction-band bottom lies on La, whose 4f levels r²SCAN+rVV10 misplaces, so the defect's levels are less sure than usual.", "At a charge of +1 and −1, where it isn't stable, the last carriers may be the band's own, which only so small a cell holds near the defect. Only the nearest neighbours are listed, so longer bonds may be left out."]}, "run_times": {"this_property": ["Our DFT code, r²SCAN single point, 2 runs (18 atoms): 29 s (20 k-points) and 60 s (80 k-points) on 4 vCPUs (AMD EPYC).", "Our DFT code, r²SCAN single point with band energies, 2 runs (18 atoms, 80 k-points): 11 s (bands at 4 k-points) and 44 s (bands at 69 k-points) on 16 vCPUs (AMD EPYC).", "Our DFT code, r²SCAN single point with band energies (18 atoms, 60 k-points, bands at 4 k-points): 58 s on 4 vCPUs (Intel Xeon).", "Our DFT code, HSE06 single point (18 atoms, 48 k-points): 9.2 min on 32 vCPUs (Intel Xeon).", "Our DFT code, HSE06 single point with band energies (18 atoms, 48 k-points, bands at 4 k-points): 20 min on 32 vCPUs (Intel Xeon).", "Our DFT code, r²SCAN DFPT permittivity and Born charges with their ground state (18 atoms, 20 k-points): 5.5 min on 16 vCPUs (AMD EPYC).", "Our DFT code, r²SCAN DFPT Γ-point phonons with their ground state (18 atoms, 20 k-points): 52 min on 16 vCPUs (AMD EPYC).", "pydefect, finite-size charge corrections, 14 runs: 1 to 3 s each on 4 vCPUs (AMD EPYC), summing to 23 s.", "Its runs, timed or not, include those on the perfect crystal, and any on an element, but not those behind its hull of competing phases."]}}